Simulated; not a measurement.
{"material": "amorphous HfSiO₄ on SiGe", "family": "amorphous insulators on silicon, germanium and other cubic channels", "design": {"channel": "SiGe", "host": "Si", "guest": "Hf", "share": 0.5, "nitrogen": 0}, "what": "one cell of amorphous HfSiO₄", "formula": "Hf18O72Si18", "method": "Quenched from the melt with the learned potential PET-MAD, which also gave the vibrations, and relaxed with its cell in r²SCAN (our DFT code). The gap with vibrations is from one snapshot, so its difference from the gap at rest is noisy. A gap is at Γ. It passes over one filled level for every 20 anions, and up to as many empty ones that are spread over fewer than ten atoms. The optical permittivity is from r²SCAN in VASP.", "check_against_measurements": {"summary": "This method failed its check, against internal photoemission from one group on 12 channels and photoemission from seven groups on silicon. Between channels, a change in the insulator's conduction edge over the channel's valence edge was 0.68 eV off (root mean square), where 0.5 was allowed and predicting no change gives 0.70. A change of insulator was 0.69 eV off for electrons, against 0.64, and 0.87 for holes, against 0.92. Without silica, both were about twice as far off as predicting no change. Against internal photoemission, the conduction edges of insulators other than silica lay 0.5 eV too low on silicon, on average, and 0.5 eV too high on germanium. Barriers for holes were 0.7 eV too high on average, and Al₂O₃'s and HfO₂'s on silicon 0.9 to 2.3 eV too high. Nine of the alloy channels weren't compared, SiGe among them. The channel's gap, which the barrier for electrons subtracts, is unchecked, as are the density, the permittivity and the bonds.", "properties": {}}, "caveats": ["By our own rule, a cell is partly crystallised if its cations' strongest Bragg peak is over half a perfect crystal's. Glassy ones have 0.15 to 0.4 of it, and some lie between.", "The hybrid's gaps of these glasses can miss those of real films by about 2 eV either way. Silica's is 9.9 eV against a measured 8.9 (Afanas'ev and Stesmans, 2000)."], "quench_ps": 13.8, "partly_crystallised": false, "density_g_cm3": 5.406, "optical_permittivity_zz": 3.015, "gap_ev": {"r2scan": 5.125, "hse06": 6.251, "dielectric_dependent_pbe0": 7.815, "dielectric_dependent_pbe0_with_vibrations": 7.986}, "cations": {"Hf": {"anions_around": 5.944, "median_bond_angstrom": 2.087}, "Si": {"anions_around": 4.0, "median_bond_angstrom": 1.622}}, "largest_force_left_ev_angstrom": 0.033, "structure_from_learned_potential": {"lattice_angstrom": [[11.573, 0.0, 0.0], [0.0, 11.573, 0.0], [0.0, 0.0, 11.573]], "sites_fractional": [["Si", 0.6299, 0.6557, 0.2128], ["Hf", 0.8896, 0.6037, 0.1482], ["Si", 0.8905, 0.4114, 0.3943], ["O", 0.3202, 0.7864, 0.4408], ["Hf", 0.976, 0.0246, 0.6735], ["O", 0.6326, 0.5164, 0.2176], ["Hf", 0.6703, 0.639, 0.68], ["O", 0.7465, 0.1012, 0.5188], ["O", 0.7158, 0.5563, 0.8199], ["O", 0.1907, 0.8932, 0.8958], ["O", 0.5584, 0.764, 0.706], ["Si", 0.5539, 0.8805, 0.6291], ["O", 0.5282, 0.1888, 0.7716], ["O", 0.9483, 0.0321, 0.2678], ["O", 0.7263, 0.2118, 0.2773], ["O", 0.0589, 0.3559, 0.7236], ["O", 0.2744, 0.1444, 0.1534], ["O", 0.6093, 0.9872, 0.7064], ["Hf", 0.2111, 0.2419, 0.0161], ["Si", 0.2796, 0.6553, 0.4238], ["Hf", 0.3143, 0.2685, 0.2707], ["Hf", 0.971, 0.0747, 0.9954], ["O", 0.8639, 0.2077, 0.002], ["O", 0.1437, 0.0233, 0.7142], ["Si", 0.7382, 0.2319, 0.9513], ["O", 0.8091, 0.7694, 0.7746], ["O", 0.504, 0.0934, 0.0275], ["Hf", 0.8075, 0.8665, 0.9174], ["Si", 0.3447, 0.4335, 0.5233], ["O", 0.6234, 0.8588, 0.5117], ["O", 0.5868, 0.6966, 0.0821], ["O", 0.626, 0.8996, 0.1637], ["O", 0.4206, 0.915, 0.5995], ["O", 0.5526, 0.7211, 0.3084], ["O", 0.7627, 0.7082, 0.2338], ["Si", 0.6402, 0.3995, 0.517], ["O", 0.8075, 0.5109, 0.0308], ["Si", 0.0622, 0.434, 0.8457], ["O", 0.398, 0.284, 0.9756], ["Si", 0.568, 0.8341, 0.0549], ["Si", 0.2164, 0.0145, 0.832], ["O", 0.9186, 0.8801, 0.6103], ["O", 0.2447, 0.0013, 0.4934], ["O", 0.067, 0.1823, 0.1032], ["O", 0.5485, 0.3562, 0.4168], ["Si", 0.5005, 0.2271, 0.0585], ["Si", 0.1583, 0.1096, 0.4895], ["O", 0.3109, 0.7025, 0.8136], ["O", 0.1899, 0.2126, 0.5774], ["O", 0.3134, 0.3648, 0.4079], ["O", 0.2889, 0.5875, 0.9924], ["Si", 0.3547, 0.9176, 0.4752], ["O", 0.6092, 0.5214, 0.5745], ["O", 0.1731, 0.9092, 0.2687], ["O", 0.9368, 0.9733, 0.853], ["O", 0.671, 0.3092, 0.6166], ["O", 0.7546, 0.9542, 0.3309], ["O", 0.1843, 0.1659, 0.3595], ["O", 0.6305, 0.8862, 0.9359], ["O", 0.3984, 0.4895, 0.8183], ["O", 0.0243, 0.0775, 0.5077], ["Hf", 0.8349, 0.1243, 0.3753], ["O", 0.8985, 0.4884, 0.2783], ["O", 0.7478, 0.4133, 0.4203], ["Hf", 0.5922, 0.8844, 0.3457], ["Si", 0.2926, 0.5706, 0.8499], ["Hf", 0.0706, 0.5505, 0.5962], ["O", 0.8338, 0.9834, 0.0573], ["O", 0.1606, 0.5313, 0.8052], ["O", 0.0492, 0.5613, 0.1085], ["O", 0.924, 0.2765, 0.3872], ["O", 0.6963, 0.1197, 0.8771], ["O", 0.4232, 0.3638, 0.6138], ["Hf", 0.2917, 0.7823, 0.9646], ["Si", 0.7999, 0.4768, 0.896], ["Hf", 0.2076, 0.5534, 0.1433], ["O", 0.1507, 0.112, 0.9155], ["O", 0.2427, 0.3759, 0.1604], ["O", 0.267, 0.613, 0.291], ["O", 0.0645, 0.947, 0.0899], ["O", 0.9596, 0.4719, 0.5013], ["O", 0.9844, 0.7751, 0.2197], ["O", 0.8684, 0.1488, 0.7117], ["O", 0.4334, 0.8551, 0.0206], ["O", 0.9349, 0.4862, 0.8491], ["O", 0.1884, 0.7474, 0.1051], ["Hf", 0.7035, 0.1517, 0.6744], ["Hf", 0.1148, 0.067, 0.2273], ["Hf", 0.5265, 0.0375, 0.8653], ["Si", 0.1818, 0.3111, 0.6711], ["O", 0.1135, 0.3702, 0.9552], ["O", 0.2631, 0.2801, 0.7796], ["O", 0.2178, 0.4321, 0.6], ["O", 0.1543, 0.6382, 0.4848], ["O", 0.4436, 0.9656, 0.3772], ["O", 0.8515, 0.7598, 0.0374], ["Hf", 0.6336, 0.3513, 0.2699], ["Hf", 0.4272, 0.3244, 0.7809], ["O", 0.6344, 0.275, 0.045], ["O", 0.7501, 0.3468, 0.8712], ["Hf", 0.8373, 0.8824, 0.1973], ["O", 0.3558, 0.0299, 0.8313], ["Si", 0.8881, 0.7541, 0.6573], ["Si", 0.1029, 0.836, 0.1731], ["O", 0.0027, 0.6779, 0.6805], ["O", 0.4789, 0.2717, 0.1955], ["O", 0.8016, 0.6776, 0.579], ["O", 0.3669, 0.5677, 0.4948]]}, "structure_after_r2scan": {"lattice_angstrom": [[11.425, -0.181, -0.366], [-0.181, 11.407, 0.082], [-0.366, 0.082, 11.493]], "sites_fractional": [["Si", 0.6227, 0.6555, 0.2212], ["Hf", 0.8752, 0.5934, 0.1388], ["Si", 0.8864, 0.4052, 0.3882], ["O", 0.3464, 0.8015, 0.4414], ["Hf", 0.958, 0.0229, 0.6711], ["O", 0.6088, 0.5162, 0.2293], ["Hf", 0.6582, 0.6338, 0.6659], ["O", 0.8127, 0.1013, 0.5772], ["O", 0.6995, 0.5359, 0.805], ["O", 0.184, 0.8925, 0.8876], ["O", 0.5552, 0.7655, 0.6951], ["Si", 0.5655, 0.8928, 0.6335], ["O", 0.5341, 0.1928, 0.7842], ["O", 0.9458, 0.0373, 0.2628], ["O", 0.7308, 0.1975, 0.3051], ["O", 0.0515, 0.3654, 0.7064], ["O", 0.2769, 0.1508, 0.1558], ["O", 0.6309, 0.9922, 0.7217], ["Hf", 0.2098, 0.2487, 0.0128], ["Si", 0.2929, 0.6709, 0.428], ["Hf", 0.3308, 0.2729, 0.2778], ["Hf", 0.958, 0.0783, 0.966], ["O", 0.8605, 0.2026, 0.0352], ["O", 0.1323, 0.0273, 0.7041], ["Si", 0.7385, 0.2297, 0.9725], ["O", 0.7963, 0.7515, 0.7536], ["O", 0.5071, 0.0923, 0.0305], ["Hf", 0.8015, 0.8403, 0.9056], ["Si", 0.3464, 0.4421, 0.5262], ["O", 0.6308, 0.8806, 0.5161], ["O", 0.5709, 0.6958, 0.0885], ["O", 0.6375, 0.9021, 0.165], ["O", 0.4359, 0.944, 0.6035], ["O", 0.5585, 0.7315, 0.3152], ["O", 0.7631, 0.7007, 0.2273], ["Si", 0.6364, 0.3821, 0.5161], ["O", 0.8001, 0.4857, 0.0202], ["Si", 0.0574, 0.4408, 0.8313], ["O", 0.3995, 0.2842, 0.9757], ["Si", 0.5651, 0.8345, 0.057], ["Si", 0.2091, 0.0179, 0.8252], ["O", 0.9124, 0.874, 0.5974], ["O", 0.2482, 0.0071, 0.4956], ["O", 0.0666, 0.1836, 0.0856], ["O", 0.5508, 0.3334, 0.4069], ["Si", 0.5019, 0.2267, 0.0633], ["Si", 0.1573, 0.1115, 0.4852], ["O", 0.3209, 0.7099, 0.8211], ["O", 0.1826, 0.2196, 0.5723], ["O", 0.3121, 0.3799, 0.4057], ["O", 0.2771, 0.5893, 0.9946], ["Si", 0.3655, 0.9384, 0.4759], ["O", 0.5992, 0.5048, 0.5652], ["O", 0.1704, 0.9112, 0.264], ["O", 0.9299, 0.9403, 0.8387], ["O", 0.673, 0.2915, 0.6183], ["O", 0.7626, 0.9545, 0.3483], ["O", 0.1865, 0.1697, 0.3563], ["O", 0.6231, 0.8746, 0.9349], ["O", 0.3958, 0.4912, 0.8263], ["O", 0.0225, 0.0701, 0.4966], ["Hf", 0.8561, 0.115, 0.3981], ["O", 0.8406, 0.4449, 0.2559], ["O", 0.7529, 0.4049, 0.4379], ["Hf", 0.5921, 0.8988, 0.3486], ["Si", 0.2934, 0.5753, 0.8533], ["Hf", 0.0775, 0.5631, 0.5811], ["O", 0.8391, 0.9603, 0.0422], ["O", 0.1579, 0.5415, 0.7934], ["O", 0.0402, 0.547, 0.1526], ["O", 0.9382, 0.2767, 0.4022], ["O", 0.6971, 0.1116, 0.9012], ["O", 0.422, 0.3638, 0.6187], ["Hf", 0.2845, 0.7854, 0.9682], ["Si", 0.7941, 0.4643, 0.8828], ["Hf", 0.2054, 0.5552, 0.1521], ["O", 0.1493, 0.1147, 0.9073], ["O", 0.2542, 0.3805, 0.1607], ["O", 0.2768, 0.6237, 0.2956], ["O", 0.0661, 0.9545, 0.0759], ["O", 0.972, 0.4972, 0.4606], ["O", 0.9736, 0.7817, 0.2053], ["O", 0.8973, 0.1472, 0.7899], ["O", 0.4286, 0.8663, 0.0301], ["O", 0.9268, 0.485, 0.8369], ["O", 0.1752, 0.7452, 0.1007], ["Hf", 0.7258, 0.1617, 0.7185], ["Hf", 0.1168, 0.0725, 0.2154], ["Hf", 0.5232, 0.0348, 0.8696], ["Si", 0.1762, 0.3182, 0.6646], ["O", 0.1122, 0.3798, 0.9457], ["O", 0.2572, 0.2855, 0.7791], ["O", 0.2183, 0.4406, 0.5952], ["O", 0.1675, 0.665, 0.4868], ["O", 0.4493, 0.9923, 0.3769], ["O", 0.8513, 0.7172, 0.0077], ["Hf", 0.6558, 0.3486, 0.2701], ["Hf", 0.4265, 0.3252, 0.7879], ["O", 0.6383, 0.2822, 0.0545], ["O", 0.7518, 0.3242, 0.8629], ["Hf", 0.8333, 0.894, 0.2039], ["O", 0.3506, 0.0352, 0.8266], ["Si", 0.8763, 0.7454, 0.639], ["Si", 0.0957, 0.8402, 0.1622], ["O", 0.9923, 0.6706, 0.6678], ["O", 0.488, 0.2678, 0.1976], ["O", 0.7831, 0.6689, 0.5574], ["O", 0.3755, 0.5799, 0.5066]]}, "run_times": ["r²SCAN and HSE06 on the channel's crystal in our DFT code (8 atoms): 40 s on 16 vCPUs (AMD EPYC).", "melt, quench and vibrations of the glass with PET-MAD, 6 runs (108 atoms): 848 to 2,033 s each on 4 vCPUs (AMD EPYC, Intel Xeon).", "r²SCAN relaxation of the glass in our DFT code, 6 runs (108 atoms): 125 to 521 s each on 16 vCPUs (AMD EPYC, Intel Xeon).", "levels of the glass in our DFT code, once with HSE06 and twice with dielectric-dependent PBE0, 6 runs (108 atoms): 339 to 556 s each on 16 vCPUs (AMD EPYC).", "melt and quench of the insulator on the channel with PET-MAD, 10 runs (230 atoms): 612 to 1,210 s each on 16 vCPUs (AMD EPYC, Intel Xeon).", "r²SCAN relaxation of the stack in our DFT code, 10 runs (230 atoms): 181 to 719 s each on 16 vCPUs (AMD EPYC, Intel Xeon)."]}